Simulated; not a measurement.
{"formula": "SrLaVO4", "space_group": "I4mm", "property": "phonon spectrum", "method": {"name": "harmonic phonons by finite displacements in r²SCAN+U", "program": "Our DFT code for the forces and phonopy 4.13 for the interpolation, with our own scripts for the force constants and sums", "known_error": "In our tests of r²SCAN, 11 of 136 crystals with a measured structure had an imaginary mode, and in 7 crystals whose lowest mode was at 20i to 73i cm⁻¹, VASP's lay within 9 cm⁻¹ of it."}, "notes": ["The force constants are from frozen waves at 8 distinct wavevectors, on a superlattice that is at least 10 Å across.", "Its magnetic state has less symmetry than its space group, as has any distortion that comes with it, which can split modes, and where it makes two kinds of one named point, the softer is listed.", "The LO–TO splitting is from Born charges and ε∞ found by perturbation theory in our DFT code with PBEsol+U, on the crystal as relaxed in PBEsol+U, with a U of 2.4 eV on V, so the longitudinal modes and the highest frequency are less sure than the rest.", "The optical frequencies at Γ are without the shift of the longitudinal modes.", "The zone's boundary is listed only where a wave doubles the cell.", "The dispersion's lines are in the reciprocal axes of the conventional cell, and run from Γ up to the wave that doubles the primitive cell. A point with * is interpolated, which is least sure for the lowest branches, and can make a real mode imaginary. At ζ = 0 the longitudinal modes have their shift for that direction. The moments make some equivalent directions unlike. Each line is only one of those, and its indices don't say which.", "A negative frequency is an imaginary one.", "Wavevectors q are in the reciprocal axes of the conventional cell.", "The remaining notes are on the crystal's structure and ground state.", "In our tests on oxides, the gap in r²SCAN with a U missed measured ones by 0.5 eV on average, and was about as often too wide as too narrow.", "r²SCAN+U can choose the wrong magnetic order, or give one to a crystal that really has none."], "caution": "Some of these results are doubtful; see the notes after them.", "values": {"has_imaginary_modes": true, "most_imaginary_frequency_cm-1": -67, "most_imaginary_at": "q = (1/2, 1/2, 0)", "highest_frequency_cm-1": 817, "optical_frequencies_at_gamma_cm-1": [88, 88, 140, 140, 211, 228, 234, 234, 236, 236, 307, 323, 323, 349, 480, 491, 632, 632], "highest_longitudinal_frequency_at_gamma_cm-1": 723, "frequencies_at_zone_boundary_cm-1": {"q = (1/2, 1/2, 0)": [-67, 40, 121, 124, 128, 135, 143, 172, 191, 230, 285, 287, 319, 340, 413, 428, 432, 449, 504, 613, 817], "q = (0, 0, 1)": [66, 66, 85, 85, 139, 139, 150, 178, 190, 190, 224, 264, 264, 306, 324, 324, 436, 505, 591, 632, 632], "q = (1/2, 0, 1/2)": [79, 103, 114, 122, 128, 158, 167, 197, 236, 237, 289, 301, 321, 349, 359, 382, 421, 478, 510, 613, 764]}, "dispersion_cm-1": {"(ζ, 0, 0)": {"ζ = 0": [0, 0, 0, 88, 96, 140, 195, 211, 228, 234, 235, 236, 237, 307, 323, 349, 437, 480, 491, 632, 723], "ζ = 1/4*": [63, 73, 94, 114, 125, 152, 168, 186, 242, 249, 271, 272, 289, 331, 335, 350, 438, 469, 495, 628, 756], "ζ = 1/2*": [79, 103, 106, 117, 148, 163, 167, 181, 237, 237, 301, 301, 321, 345, 349, 383, 437, 459, 517, 613, 764], "ζ = 3/4*": [73, 88, 100, 118, 132, 158, 166, 183, 208, 239, 243, 291, 295, 320, 334, 383, 423, 476, 521, 629, 736], "ζ = 1": [66, 66, 85, 85, 139, 139, 150, 178, 190, 190, 224, 264, 264, 306, 324, 324, 436, 505, 591, 632, 632]}, "(ζ, ζ, 0)": {"ζ = 0": [0, 0, 0, 88, 96, 140, 195, 211, 228, 234, 235, 236, 237, 307, 323, 349, 437, 480, 491, 632, 723], "ζ = 1/8*": [51, 59, 90, 92, 104, 150, 180, 195, 231, 239, 251, 257, 277, 313, 333, 350, 440, 474, 492, 631, 748], "ζ = 1/4*": [76, 94, 104, 105, 127, 166, 171, 180, 223, 231, 272, 285, 326, 346, 349, 365, 439, 457, 501, 626, 791], "ζ = 3/8*": [57, 59, 117, 119, 132, 151, 170, 173, 187, 229, 278, 292, 336, 336, 403, 408, 424, 450, 506, 618, 814], "ζ = 1/2": [-67, 40, 121, 124, 128, 135, 143, 172, 191, 230, 285, 287, 319, 340, 413, 428, 432, 449, 504, 613, 817]}, "(0, 0, ζ)": {"ζ = 0": [0, 0, 0, 88, 88, 140, 140, 222, 234, 234, 235, 236, 241, 307, 323, 323, 454, 489, 581, 632, 632], "ζ = 1/4*": [22, 22, 45, 87, 87, 140, 140, 219, 220, 220, 238, 247, 247, 307, 323, 323, 451, 492, 583, 632, 632], "ζ = 1/2*": [43, 43, 87, 87, 88, 140, 140, 206, 206, 210, 232, 256, 256, 307, 323, 323, 445, 497, 586, 632, 632], "ζ = 3/4*": [59, 59, 86, 86, 126, 139, 139, 193, 195, 195, 226, 262, 262, 306, 324, 324, 439, 503, 590, 632, 632], "ζ = 1": [66, 66, 85, 85, 139, 139, 150, 178, 190, 190, 224, 264, 264, 306, 324, 324, 436, 505, 591, 632, 632]}}, "density_of_states": {"bin_width_cm-1": 50, "percent_of_modes": [1, 9, 15, 14, 8, 11, 10, 7, 6, 6, 4, 0, 5, 0, 1, 3, 1], "percent_imaginary": 0.3}, "mean_frequency_cm-1": null, "zero_point_energy_meV_per_atom": null, "vibrational_entropy_J_per_K_mol_atoms": null, "isochoric_heat_capacity_J_per_K_mol_atoms": null}, "structure": {"cell": {"a": 3.867, "c": 12.682}, "sites": [["Sr", "2a", 0, 0, 0], ["La", "2a", 0, 0, 0.2878], ["V", "2a", 0, 0, 0.6411], ["O", "2a", 0, 0, 0.47], ["O", "2a", 0, 0, 0.8088], ["O", "4b", 0, 0.5, 0.147]], "relaxed_in": "r²SCAN+U (U = 1 eV on V)", "starting_structure": "a calculated one from the Materials Project"}, "ground_state": {"method": "r²SCAN+U", "program": "our DFT code", "energy_above_hull_meV_per_atom": 0, "magnetic_order": "antiferromagnetic"}, "notes_on_the_results": {"notes": ["There are imaginary modes at 2 of the 8 wavevectors that were calculated. The lowest calculated mode is 67i cm⁻¹ at q = (1/2, 1/2, 0). It has 66% of its kinetic energy on O and 29% on La. O moves furthest. So the crystal would distort at 0 K, unless zero-point motion prevents it. Heat can make such a structure stable, which harmonic phonons can't show.", "The sums over the modes don't count as values, since they need every mode to be real. With every imaginary mode, which is 0.3% of all, taken as a real one of the same size, the sums over the zone give a mean frequency of 295 cm⁻¹, a zero-point energy of 54.9 meV per atom, and at 298 K an entropy of 23.8 and a heat capacity of 20.5 J/(K·mol of atoms). The lowest gap in the spectrum runs from 591 to 613 cm⁻¹.", "The forces are those of its calculated antiferromagnetic order at 0 K."]}, "run_times": {"this_property": ["Our DFT code, r²SCAN+U single point, 36 runs (spin-polarised): from 23 s (14 atoms, 256 k-points) to 3.6 min (28 atoms, 128 k-points) on 16 vCPUs, summing to 69 min.", "Our DFT code, r²SCAN+U single point, 48 runs (28 atoms, 128 k-points, spin-polarised): 1.9 to 7.4 min each on 16 vCPUs, summing to 3.5 h.", "Our DFT code, PBEsol+U single point, 6 runs (14 atoms, spin-polarised): from 13 s (36 k-points, light settings) to 2.8 min (75 k-points) on 4 vCPUs (AMD EPYC), summing to 4.8 min.", "Our DFT code, PBEsol+U search for the lowest filling of the orbitals, 2 runs (14 atoms, 3×3×3 k-mesh, spin-polarised, light settings): 7 s to 2.9 min each on 4 vCPUs (AMD EPYC).", "Our DFT code, PBEsol+U relaxation (14 atoms, 120 k-points, spin-polarised, 6 steps): 18 s on 16 vCPUs (AMD EPYC).", "Our DFT code, PBEsol+U single point with band energies (14 atoms, 200 k-points, bands at 133 k-points, spin-polarised): 29 s on 16 vCPUs (AMD EPYC).", "Our DFT code, PBEsol+U single point with band energies (14 atoms, 200 k-points, bands at 8 k-points, spin-polarised): 30 s on 4 vCPUs (AMD EPYC).", "Our DFT code, PBEsol+U DFPT permittivity and Born charges with their ground state (14 atoms, 200 k-points, 800-point k-mesh for the field's response in a reduced basis, 1,120-point k-mesh for the sum of the electric susceptibility, spin-polarised): 6.6 min on 16 vCPUs (AMD EPYC).", "phonopy, phonon spectrum and thermal properties from given force constants (7 atoms): 3 s on 4 vCPUs (AMD EPYC).", "phonopy, phonon density of states from given force constants (7 atoms): 2 s on 4 vCPUs (AMD EPYC).", "phonopy, phonon dispersion from given force constants (7 atoms): 2 s on 4 vCPUs (AMD EPYC).", "Together these used 77 vCPU-hours."]}}